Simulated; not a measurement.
{"formula": "Sr5Bi2O2", "space_group": "P4/mmm", "property": "relaxed structure and formation energy", "method": {"name": "r²SCAN+rVV10", "program": "our DFT code", "known_error": "On compounds with a large volume per atom in our tests, it missed measured formation enthalpies by 0.06 eV per atom and volumes by 1.7% on average. Its competing phases and elements may have used one too. Put on one zero, their energies agreed within 0.13 meV per atom in nine of ten, but about one magnetic run in fifty ended in another state."}, "notes": ["A learned potential took the relaxation's first steps, and DFT finished it. No distortion of lower symmetry was looked for, except any that an order of spins or orbitals brings, so the crystal may be unstable against one.", "The values with spin–orbit coupling rest on a further run, with no atom moved. All the others leave it out. In our tests on six compounds, our DFT code and VASP differed by 0.01 eV per atom on average in the coupling's effect on the formation energy.", "The hull is built from a list of measured and predicted phases of these elements, in the same method. Most of those were relaxed by a learned potential and then loosely by DFT, which in a few left the potential's cell as it was.", "Without spin–orbit coupling, which lowers free atoms of Tl, Pb, Bi and Po, the cohesive energy is too high.", "A label such as Sr1 counts that element's sites, in the structure's order.", "The formation energy is relative to fcc Sr (ferromagnetic in r²SCAN+rVV10, unlike the real metal; the moments lower it by about 8 meV per atom), rhombohedral Bi and O₂ molecules.", "Our list of phases has no other structure of this formula, so none was compared.", "Its two gaps alone don't show whether spin–orbit coupling has inverted the bands.", "Without spin–orbit coupling, the gap in r²SCAN+rVV10 of a compound of Pb, Bi or Po can be far wider than the real one, as it is in PbTe and Bi₂Te₃.", "With spin–orbit coupling a gap in r²SCAN+rVV10 is usually too narrow, unless the bands are inverted, so it needn't be nearer the real one than the gap without."], "structure": {"cell": {"a": 5.063, "c": 10.015}, "sites": [["Sr", "1a", 0, 0, 0], ["Sr", "4i", 0, 0.5, 0.2794], ["Bi", "1c", 0.5, 0.5, 0], ["Bi", "1d", 0.5, 0.5, 0.5], ["O", "2g", 0, 0, 0.2404]], "relaxed_in": "r²SCAN+rVV10", "before_relaxation": {"source": "a calculated one from the Alexandria database", "space_group": "P4/mmm", "cell": {"a": 5.127, "c": 10.145}, "sites": [["Sr", "1a", 0, 0, 0], ["Sr", "4i", 0, 0.5, 0.2795], ["Bi", "1c", 0.5, 0.5, 0], ["Bi", "1d", 0.5, 0.5, 0.5], ["O", "2g", 0, 0, 0.2401]]}}, "values": {"formation_energy_eV_per_atom": -1.968, "energy_above_hull_meV_per_atom": 61, "cohesive_energy_eV_per_atom": 4.25, "band_gap_eV": 0.96, "gap_is_direct": true, "least_direct_gap_eV": 0.96, "density_g_per_cm3": 5.75, "volume_Å3_per_atom": 28.52, "magnetic_order": "none", "formation_energy_with_spin_orbit_eV_per_atom": -1.953, "band_gap_with_spin_orbit_eV": 0.45, "least_direct_gap_with_spin_orbit_eV": 0.45, "dimensions_of_bonding": 3, "is_polar": false, "nearest_neighbours_Å": {"Sr–O": 2.41, "Sr–Bi": 3.36}, "neighbours": {"Sr1": "2 O at 2.41 Å (180° apart) and 4 Bi at 3.58 Å", "Sr2": "2 O at 2.56 Å (162° apart), 4 Bi (2 at 3.36 and 2 at 3.77 Å) and 6 Sr (4 at 3.58 and 2 at 3.77 Å)", "Bi1": "12 Sr (4 at 3.58 and 8 at 3.77 Å)", "Bi2": "8 Sr at 3.36 Å [distorted cube]", "O": "5 Sr (1 at 2.41 and 4 at 2.56 Å) [OSr₅ square pyramid]"}, "lowest_mixture_of_other_formulas": [{"formula": "Sr4Bi2O", "space_group": "I4mm", "share_of_atoms": 0.778, "formation_energy_eV_per_atom": -1.739, "structure_is_from": "the Materials Project"}, {"formula": "SrO", "space_group": "Fm-3m", "share_of_atoms": 0.222, "formation_energy_eV_per_atom": -3.043, "structure_is_from": "the Materials Project"}], "energy_above_that_mixture_meV_per_atom": 61}, "notes_on_the_results": {"notes": ["The relaxed crystal is itself among the listed phases, one from Alexandria.", "No moments survive from a start with parallel spins.", "The band gap is direct, at Γ."]}, "run_times": {"relaxation_and_ground_state": ["The learned potential PET-MAD, first guess at the structure, which DFT may not use (9 atoms): 13 s on 4 vCPUs (AMD EPYC).", "Our DFT code, r²SCAN+rVV10 single point, 3 runs (9 atoms): from 5 s (75 k-points) to 8 s (144 k-points) on 4 vCPUs (AMD EPYC), summing to 21 s.", "Our DFT code, r²SCAN+rVV10 relaxation (9 atoms, 64 k-points, 5 steps): 12 s on 4 vCPUs (AMD EPYC).", "Our DFT code, r²SCAN+rVV10 single point with band energies (9 atoms, 100 k-points, bands at 70 k-points): 9 s on 16 vCPUs (AMD EPYC).", "Our DFT code, r²SCAN+rVV10 single point with band energies (9 atoms, 100 k-points, bands at 3 k-points): 6 s on 4 vCPUs (AMD EPYC).", "Our DFT code, r²SCAN+rVV10+SOC single point with band energies, 2 runs (9 atoms, 75 k-points): 7 s (with a search for the band edges over many further k-points) and 9 s (bands at 10 k-points) on 16 vCPUs (AMD EPYC).", "Together these used 10 vCPU-minutes."]}}